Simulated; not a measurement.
{"formula": "CuF3", "space_group": "P6_322", "property": "lattice thermal conductivity", "of": {"temperature_K": 300}, "method": {"name": "the phonons' Boltzmann equation with three-phonon, four-phonon and isotope scattering but none by spins, and wave-like tunnelling between branches, on forces from r²SCAN", "program": "The DFT code, phono3py 4.13 and FourPhonon 1.3, with our own scripts for the force constants", "known_error": "In our test of r²SCAN near 300 K on 44 crystals that are bonded in three dimensions, it lay typically 13% above single crystals' measured values and 50% above polycrystals', and one in ten was off by a factor of 2. None of those was a metal or a magnet, or held hydrogen."}, "notes": ["The conductivity is a mean over directions, for the perfect lattice as it is at 0 K, whether or not that survives to this temperature.", "The force constants were fitted to the forces in 108 randomly displaced supercells, with Born charges found by perturbation theory with PBEsol+U, on the crystal as relaxed in that, with a U of 7 eV on Cu.", "The forces are those of the antiferromagnetic state that was calculated, at 0 K. Heat that the spins carry is left out, and so is their scattering of phonons. That scattering would lower the lattice's part, above all where the spins are disordered. In our test at 300 K, MnF₂, MnO and MnTe, and NiO and Fe₂O₃ with a U, came out at 0.7 to 1.4 times their measured conductivities, but Cr₂O₃ at 3.4 times.", "The strongest bonds set the cubic forces' share, which says little of a loosely held atom.", "The carriers' medians are weighted by the heat that each mode carries, and that of the free path needn't be the product of the other two. These medians follow whichever modes still carry the heat, so more scattering can raise them.", "Branches are counted from the lowest at each wavevector.", "The phonons' mesh has 1,331 wavevectors, and a listed mode's share of the heat is that of all its equivalent wavevectors together. The modes nearest Γ also stand for the longer waves that the mesh misses, so their shares, and those of the lowest frequencies, depend on the mesh.", "Tunnelling between branches is in the conductivity, and is left out of the shares of the heat and of the medians.", "The grains' walls are taken to scatter every phonon. The values by axis within one grain include tunnelling.", "The heat capacity and the diffusivity too are the vibrations' alone.", "Wavevectors q are in the reciprocal axes of the conventional cell.", "The remaining notes are on the crystal's structure and ground state.", "r²SCAN can choose the wrong magnetic order, or give one to a crystal that really has none."], "caution": "The crystal's structure or ground state is in some doubt; see the notes after the results.", "values": {"conductivity_W_per_m_K": 16, "conductivity_by_axis_W_per_m_K": {"a": 13, "b": 13, "c": 21}, "isotopically_pure_conductivity_W_per_m_K": 16, "conductivity_in_100_nm_grains_W_per_m_K": 10, "conductivity_by_axis_within_one_100_nm_grain_W_per_m_K": {"a": 7.8, "b": 7.8, "c": 15}, "frequency_below_which_heat_is_carried_in_100_nm_grains_cm-1": {"50%": 111, "90%": 238}, "percent_of_heat_by_the_lowest_three_branches_in_100_nm_grains": 76, "lattice_thermal_diffusivity_mm2_per_s": 4.9, "isochoric_heat_capacity_MJ_per_m3_K": 3.23, "heat_carriers": {"median_free_path_nm": 41, "median_speed_km_per_s": 3.0, "median_lifetime_ps": 12, "percent_of_heat_capacity_that_carries_half_the_heat": 2.0}, "frequency_below_which_heat_is_carried_cm-1": {"50%": 94, "90%": 208}, "percent_of_heat_by_frequency_cm-1": {"0 to 50": 22, "50 to 100": 35, "100 to 150": 27, "150 to 200": 6, "200 to 250": 6, "250 to 300": 1, "over 300": 4}, "percent_of_heat_by_branch": {"1": 31, "2": 25, "3": 28, "4": 2, "5": 1, "6": 2, "7 to 24": 11}, "modes_that_carry_the_most_heat": [{"branch": 3, "at": "q = (1/11, 0, 0)", "equivalent_wavevectors": 6, "frequency_cm-1": 41, "speed_km_per_s": 5.4, "lifetime_ps": 65, "percent_of_heat": 5.0}, {"branch": 1, "at": "q = (1/11, 0, 1/11)", "equivalent_wavevectors": 12, "frequency_cm-1": 31, "speed_km_per_s": 3.0, "lifetime_ps": 80, "percent_of_heat": 3.3}, {"branch": 3, "at": "q = (1/11, 0, 1/11)", "equivalent_wavevectors": 12, "frequency_cm-1": 63, "speed_km_per_s": 5.9, "lifetime_ps": 20, "percent_of_heat": 3.1}, {"branch": 1, "at": "q = (1/11, 0, 0)", "equivalent_wavevectors": 6, "frequency_cm-1": 23, "speed_km_per_s": 3.0, "lifetime_ps": 130, "percent_of_heat": 3.1}, {"branch": 3, "at": "q = (0, 0, 1/11)", "equivalent_wavevectors": 2, "frequency_cm-1": 42, "speed_km_per_s": 6.0, "lifetime_ps": 90, "percent_of_heat": 2.8}, {"branch": 2, "at": "q = (1/11, 0, 1/11)", "equivalent_wavevectors": 12, "frequency_cm-1": 36, "speed_km_per_s": 3.6, "lifetime_ps": 32, "percent_of_heat": 1.8}, {"branch": 2, "at": "q = (1/11, 0, 0)", "equivalent_wavevectors": 6, "frequency_cm-1": 30, "speed_km_per_s": 3.9, "lifetime_ps": 44, "percent_of_heat": 1.8}, {"branch": 3, "at": "q = (2/11, 1/11, 1/11)", "equivalent_wavevectors": 24, "frequency_cm-1": 112, "speed_km_per_s": 4.4, "lifetime_ps": 12, "percent_of_heat": 1.4}], "heat_capacity_weighted_anharmonic_linewidth_percent_of_frequency": 1.0, "cubic_forces_at_classical_thermal_displacements_percent_of_harmonic": 18, "four_phonon_percent_of_heat_carrying_phonons_scattering": 6, "tunnelling_percent_of_conductivity": 1}, "structure": {"cell": {"a": 4.673, "c": 4.417}, "sites": [["Cu", "2c", "1/3", "2/3", 0.25], ["F", "6g", 0.6551, 0, 0]], "relaxed_in": "r²SCAN", "starting_structure": "a guess, made by putting other elements into another crystal's structure, and relaxing or resizing it with learned potentials"}, "ground_state": {"method": "r²SCAN", "program": "dft", "energy_above_hull_meV_per_atom": 21, "magnetic_order": "antiferromagnetic"}, "notes_on_the_results": {"notes": ["The conductivity would be 6% higher without four-phonon scattering, and unchanged in the relaxation-time approximation.", "Our own correction for the longest sound waves, which phono3py's mesh samples poorly, gives 10% of the conductivity.", "By the fitted force constants, the lowest optical mode at Γ is 176 cm⁻¹, with 94% of its kinetic energy on F; and the lowest mode of the waves that double the cell, at M, is 89 cm⁻¹, moving the atoms mostly perpendicular to c, with 54% of its kinetic energy on Cu and 46% on F. A mode can be low because its atoms are heavy, so these shares needn't show which atom is held most loosely.", "A separate calculation of its harmonic spectrum, by frozen waves, found no imaginary mode at its own wavevectors.", "The remaining notes are on the crystal's structure and ground state.", "The crystal lies 21 meV per atom above another structure of this formula, one from our own calculations in space group R-3c.", "Without a U, the gap in r²SCAN of a compound with moments on an open d shell can be several times too narrow."]}, "run_times": {"this_property": ["Drawing of randomly displaced supercells: 1 s on 4 vCPUs (Intel Xeon).", "r²SCAN single point, 94 runs (spin-polarised): from 6 s (32 atoms, 18 k-points) to 52 s (40 atoms, 45 k-points) on 16 vCPUs, summing to 33 min.", "r²SCAN single point, 18 runs (24 atoms, 24 k-points, spin-polarised): 25 to 36 s each on 4 vCPUs (Intel Xeon), summing to 9.5 min.", "PBEsol+U single point, 2 runs (8 atoms, spin-polarised): 7 s (5×5×5 k-mesh) and 18 s (576 k-points) on 4 vCPUs (Intel Xeon).", "PBEsol+U relaxation (8 atoms, 5×5×5 k-mesh, spin-polarised, 6 steps): 12 s on 4 vCPUs (Intel Xeon).", "PBEsol+U single point with band energies, 3 runs (8 atoms, 576 k-points, spin-polarised): from 22 s (bands at 21 k-points) to 28 s (bands at 117 k-points) on 4 vCPUs (Intel Xeon), summing to 77 s.", "PBEsol+U DFPT permittivity and Born charges with their ground state (8 atoms, 7×7×7 k-mesh, further k-points of its own for the field's response, spin-polarised): 48 s on 16 vCPUs (Intel Xeon).", "phono3py and FourPhonon, phonon Boltzmann transport with three-phonon scattering and randomly sampled four-phonon processes, after a fit of force constants to given forces (8 atoms, 1,331 three-phonon q-points): 2.4 min on 16 vCPUs (Intel Xeon).", "Together these used 10 vCPU-hours."]}}